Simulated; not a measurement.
{"formula": "Pd6Ag2Au", "space_group": "Fmmm", "property": "electric field gradients and quadrupole couplings", "method": {"name": "r²SCAN", "program": "our DFT code", "known_error": "These runs use's own PAW data, which differ from the ground state's."}, "notes": ["The gradients are for atoms at rest. Vzz is the tensor's principal value of largest size. A coupling is the size of eQVzz/h, for the isotope's tabulated quadrupole moment Q (Stone, IAEA, INDC(NDS)-0833, 2021). A site's number counts its element's sites in the structure's order.", "Spin–orbit coupling is left out, which can move the gradients at and beside Au. In our tests it moved some heavy elements' by next to nothing, and Bi's in Bi₂Se₃ by over half."], "caution": "Some of these results are doubtful; see the notes after them.", "structure": {"cell": {"a": 3.948, "b": 11.844, "c": 12.063}, "sites": [["Pd", "8i", 0, 0, 0.3309], ["Pd", "16m", 0, 0.1668, 0.1694], ["Ag", "8h", 0, 0.3326, 0], ["Au", "4a", 0, 0, 0]], "relaxed_in": "r²SCAN", "starting_structure": "a calculated one from the Alexandria database"}, "values": {"sites": {"Pd1": {"Vzz_1e21_V_per_m2": -2.61, "asymmetry": 0.38, "isotope": "105Pd", "quadrupole_coupling_size_MHz": 41.7, "highest_NQR_line_MHz": 12.2}, "Pd2": {"Vzz_1e21_V_per_m2": -3.21, "asymmetry": 0.09, "isotope": "105Pd", "quadrupole_coupling_size_MHz": 51.2, "highest_NQR_line_MHz": 15.3}, "Ag": {"Vzz_1e21_V_per_m2": -0.74, "asymmetry": 0.23}, "Au": {"Vzz_1e21_V_per_m2": -2.94, "asymmetry": 0.41, "Vzz_axis": "along c", "isotope": "197Au", "quadrupole_coupling_size_MHz": 38.9, "highest_NQR_line_MHz": 20.0}}}, "ground_state": {"method": "r²SCAN", "program": "our DFT code", "energy_above_hull_meV_per_atom": 12, "magnetic_order": "none"}, "notes_on_the_results": {"notes": ["By Löwdin's projections in our DFT code, Au's d orbitals hold 9.74 electrons, and dxy + dx²−y² − (dxz + dyz)/2 − dz² is +0.02, with z along the axis of Vzz. These counts move charge from anions to cations, so they compare only between sites with like neighbours, and to about 0.03 electron. A positive imbalance makes Vzz more positive, but uneven p orbitals, which aren't counted, often outweigh it.", "The gradient at Pd1 and Pd2 is what is left of large parts that cancel. In our repeats of gradients over 0.3 × 10²¹ V/m² that passed our other checks, our DFT code's and VASP's sizes differed by over a quarter at 3 of 36 sites of Pd.", "The gradient at Au is less sure than the known error says. Those of linear gold(I) were 11 to 38% too small, and those of square-planar gold(III) up to 1.9 mm/s off, most of all where the measured one is near zero.", "At Pd1, Pd2 and Ag, a coarser mesh of k-points may change the gradient by up to a quarter, or by 0.04 × 10²¹ V/m² where it is small."]}, "run_times": {"this_property": ["Our DFT code, r²SCAN single point with electric field gradients (9 atoms, 3,000 k-points): 98 s on 16 vCPUs (Intel Xeon).", "Our DFT code, r²SCAN single point with electric field gradients on a coarser k-mesh as a check (9 atoms, 1,536 k-points): 56 s on 4 vCPUs (Intel Xeon).", "Our DFT code, r²SCAN single point (9 atoms, 648 k-points): 49 s on 4 vCPUs (AMD EPYC).", "Together these used 33 vCPU-minutes."]}}